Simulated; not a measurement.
{"formula": "NdSF", "space_group": "P4/nmm", "property": "electric field gradients and quadrupole couplings", "method": {"name": "r²SCAN", "program": "our DFT code", "known_error": "In our tests on 74 crystals, 83 quadrupole couplings of various elements lay typically 10% from the measured ones, and within 25% four times in five, though small ones can be far off."}, "notes": ["The gradients are for atoms at rest. Vzz is the tensor's principal value of largest size. A coupling is the size of eQVzz/h, for the isotope's tabulated quadrupole moment Q (Stone, IAEA, INDC(NDS)-0833, 2021).", "Any hyperfine field from the 4f moments of Nd is left out.", "The remaining notes are on the crystal's structure and ground state.", "Nd is calculated as trivalent, with its 4f electrons held in the core, so their moment and levels are left out. Its PAW file is pslibrary's, regenerated with an added f projector that was set by agreement with VASP.", "The gap in r²SCAN is typically 20 to 30% too narrow, by our tests."], "values": {"sites": {"Nd": {"Vzz_1e21_V_per_m2": null}, "S": {"Vzz_1e21_V_per_m2": -2.62, "asymmetry": 0.0, "Vzz_axis": "along c (towards a neighbouring Nd)", "isotope": "33S", "quadrupole_coupling_size_MHz": 4.39, "highest_NQR_line_MHz": 2.2}, "F": {"Vzz_1e21_V_per_m2": 1.14, "asymmetry": 0.0}}}, "structure": {"origin_choice": 2, "cell": {"a": 3.946, "c": 6.935}, "sites": [["Nd", "2c", 0.25, 0.25, 0.2281], ["S", "2c", 0.25, 0.25, 0.6487], ["F", "2a", 0.75, 0.25, 0]], "relaxed_in": "r²SCAN", "starting_structure": "a measured one from the Crystallography Open Database"}, "ground_state": {"method": "r²SCAN", "program": "our DFT code", "energy_above_hull_meV_per_atom": 0, "magnetic_order_without_4f_moments": "none"}, "notes_on_the_results": {"notes": ["In 10²¹ V/m², Vzz comes out as +2.75 (asymmetry 0.00) at Nd. That isn't given as a value, since the 4f electrons are frozen as a round shell, which leaves out their own gradient.", "By Löwdin's projections, S's p orbital along the axis of Vzz holds 1.64 electrons, and the two across it 1.59 each on average. These counts move charge from anions to cations, so they compare only between sites with like neighbours, and to about 0.03 electron. In our tests an imbalance of under 0.2 electron followed the gradient poorly."]}, "run_times": {"this_property": ["Our DFT code, r²SCAN single point with electric field gradients (6 atoms, 384 k-points): 5 s on 4 vCPUs (AMD EPYC).", "Our DFT code, r²SCAN single point (6 atoms, 384 k-points): 5 s on 4 vCPUs (AMD EPYC).", "Together these used 40 vCPU-seconds."]}}